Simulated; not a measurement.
{"material": "amorphous SiO₂/largely crystalline HfO₂ with an oxide layer of 75% Sr and 25% Ta", "family": "dipole layers between amorphous silica and largely crystalline hafnia", "design": {"dopant": "Sr", "codopant": "Ta", "share": 25}, "added_cations_1e14_per_cm2": {"Sr": 5.44, "Ta": 1.81}, "method": "Learned potentials made this structure. NEP89 quenched the two films, and PET-MAD relaxed them, and then, with every mass set to 25 u, melted the middle of the stack at 5000 K, held it at 3200 K for 4.5 ps, cooled it to 1400 K in 9 ps and then to 100 K, and relaxed it. r²SCAN at 500 eV (PAW, Γ point, dipole correction) then relaxed it for up to 12 steps, towards 0.12 eV/Å. Atoms tagged 0 stayed where the potentials put them, and those tagged 2 moved as one body. The undoped stacks' and crystalline oxides' values were calculated beforehand in the DFT code, with the same PAW files. A threshold shift is the vacuum step of a blank, which is the same stack with a layer of HfO₂, less this stack's.", "check_against_measurements": "This method missed its check: for six elements, differences between mean shifts were 0.32 V off, where 0.25 was allowed and predicting no change gives 0.44. That supports a large change's direction, and not its size. The other quantities are unchecked. Measured with Sr alone, in other stacks: the most negative of five caps of unknown dose (Kirsch et al., Applied Physics Letters, 2008), whose shifts were 0.25 to 0.6 V in size (Sivasubramani et al., VLSI Symposium 2007).", "limits": "There is no silicon channel, gate metal or fixed charge, and the layer was put at the interface by hand. The potentials have no explicit long-range electrostatics. PET-MAD's energies favour large dipoles more than r²SCAN's do, so it probably exaggerates differences between layers. The slab's free faces can set its gap. The melt's height is fixed by an assumed volume for each oxide, which the added thickness mostly repeats.", "note": "This is one small glass. Its step scatters from glass to glass by 0.6 to 1.2 V, depending on the layer, so only the mean of many is a prediction. A state's shares are as the DFT code divides it among the atoms, and another division would give other shares.", "zero_of_the_shifts": "The blank only adds HfO₂ to HfO₂, which should shift nothing, yet its vacuum step lies 0.26 ± 0.05 V from that of the stack with no layer, for an unknown cause. So the zero of these shifts is unsure by about that much, and those from the blank were mostly more negative than the measured ones.", "threshold_shift_of_all_cells_V": {"mean": -0.908, "standard_error": 0.078, "cells": 128, "mean_from_the_stack_with_no_layer": -0.643}, "r2SCAN": {"vacuum_step_hafnia_less_silica_eV": -1.998, "slab_gap_eV": 3.714, "highest_filled_state_shares": {"O": 0.95, "Si": 0.04, "Hf": 0.0, "Sr": 0.01, "Ta": 0.0}, "lowest_empty_state_shares": {"O": 0.42, "Si": 0.0, "Hf": 0.58, "Sr": 0.0, "Ta": 0.0}, "threshold_shift_V": 0.908, "largest_force_left_eV_per_angstrom": 0.112, "dopants": {"Sr": {"effective_coordination_number": 5.26, "oxygen_bond_angstrom": 2.501, "share_of_its_oxygens_on_Si": 0.39, "share_of_its_oxygens_on_Hf": 0.48}, "Ta": {"effective_coordination_number": 4.51, "oxygen_bond_angstrom": 1.916, "share_of_its_oxygens_on_Si": 0.0, "share_of_its_oxygens_on_Hf": 0.7}}, "Si_O_Si_bridges": 46, "oxygens_on_one_Si": 4, "O_O_bonds": 0}, "structure_from_the_learned_potentials": {"cell_angstrom": [10.5, 10.5, 30.0], "elements": "O O O Si O O Si Si O O O O O O Si O O Si Si O O O Si O O Si Si Si Si O O O Si Si O O O O O O O O O Si O Si O O O O O O Si Si Si O Si O Si O Si O O Si O Si Si O O O O O O O Hf Hf O O O Hf O O O Hf O Hf Hf O O O O Hf O Hf O O Hf O Hf O Hf O O Hf O Hf O O O O O O Hf O O O O Hf Hf Hf O O O O O Hf O Hf O O O Hf Hf Hf O O Hf O Hf O O O O O O O O O O Sr Ta O O O Sr Sr Sr O O Sr Ta Sr O", "tags": "0101010001001100011110011111000000101000011100110011001110000000111100112121111221111222211111112111122221221222211122112221111212112112212211211111111111111111111", "positions_angstrom": [[1.491, 1.993, 9.107], [2.219, 4.221, 10.493], [9.067, 2.102, 5.601], [5.135, 8.386, 12.08], [9.126, 8.83, 7.759], [2.61, 6.017, 12.424], [10.117, 4.784, 8.483], [3.852, 3.66, 6.77], [1.049, 8.034, 7.826], [4.996, 8.522, 10.459], [8.272, 7.332, 5.758], [5.706, 0.946, 8.328], [7.296, 2.172, 10.03], [0.308, 10.134, 9.288], [5.2, 6.271, 7.385], [8.322, 10.027, 5.564], [3.523, 3.583, 8.33], [0.697, 0.954, 10.173], [2.064, 4.518, 12.067], [0.503, 4.423, 12.482], [6.183, 9.66, 12.45], [2.605, 4.09, 5.858], [10.39, 8.672, 8.761], [1.36, 0.578, 11.555], [9.244, 6.303, 12.059], [8.442, 2.2, 11.173], [7.605, 9.978, 11.69], [9.674, 4.791, 11.64], [1.323, 4.971, 6.232], [8.034, 4.657, 5.955], [4.728, 7.453, 6.379], [4.507, 6.543, 8.832], [7.152, 0.854, 9.079], [3.943, 8.838, 6.675], [2.538, 7.567, 10.288], [4.949, 4.838, 6.68], [9.994, 4.769, 10.064], [9.481, 3.463, 7.779], [6.614, 1.457, 5.882], [8.233, 0.871, 7.86], [0.058, 4.29, 5.493], [7.407, 10.092, 10.083], [2.982, 3.515, 12.93], [3.899, 7.892, 9.46], [1.112, 4.947, 7.86], [1.286, 8.006, 6.213], [9.812, 1.796, 10.478], [3.692, 2.15, 10.752], [4.82, 10.1, 6.248], [6.773, 6.34, 7.646], [8.544, 3.644, 11.935], [10.021, 7.742, 10.03], [9.26, 3.594, 6.162], [5.319, 1.043, 6.738], [2.76, 2.932, 9.627], [3.007, 8.165, 15.283], [4.032, 2.316, 12.377], [9.29, 6.03, 7.844], [9.034, 8.709, 6.134], [0.013, 8.662, 5.485], [8.076, 6.075, 6.762], [2.578, 8.879, 5.824], [1.52, 6.485, 5.736], [8.101, 0.973, 6.237], [5.716, 7.062, 12.652], [2.362, 7.521, 11.887], [9.829, 7.76, 11.624], [0.837, 8.005, 12.3], [3.565, 8.89, 8.254], [4.25, 2.17, 6.342], [3.875, 1.139, 13.504], [8.03, 0.985, 12.26], [6.878, 5.435, 23.809], [0.163, 1.747, 18.69], [4.166, 5.672, 23.909], [1.634, 7.236, 19.081], [7.054, 5.441, 17.882], [4.949, 3.672, 18.151], [2.583, 4.055, 20.731], [4.283, 1.77, 23.948], [8.19, 0.321, 23.951], [0.689, 10.252, 20.6], [8.601, 3.928, 20.361], [9.555, 9.04, 20.182], [5.752, 0.304, 20.494], [6.948, 7.363, 23.122], [1.384, 3.628, 22.339], [5.244, 7.385, 24.342], [10.464, 3.552, 23.928], [5.767, 9.25, 18.46], [7.967, 8.714, 17.138], [1.656, 0.355, 18.79], [0.202, 7.366, 20.673], [7.179, 0.175, 17.779], [8.241, 1.39, 21.605], [3.138, 5.986, 18.366], [9.54, 9.143, 23.744], [2.687, 6.77, 20.839], [4.012, 5.24, 20.105], [7.294, 2.182, 18.72], [9.088, 2.054, 19.876], [8.007, 8.121, 24.515], [8.293, 6.245, 21.978], [9.156, 5.172, 23.502], [5.673, 2.019, 22.515], [9.949, 8.298, 16.541], [2.697, 2.179, 22.866], [4.876, 5.459, 22.094], [10.465, 9.667, 15.339], [2.312, 5.085, 23.346], [2.961, 0.061, 24.108], [8.465, 9.076, 22.033], [6.368, 3.941, 22.36], [5.358, 7.116, 19.822], [3.342, 9.595, 21.764], [0.259, 8.879, 18.418], [10.239, 6.832, 23.988], [4.156, 8.999, 23.578], [6.621, 7.396, 18.142], [4.641, 9.001, 20.2], [4.613, 3.72, 24.423], [5.474, 0.08, 24.068], [8.001, 3.359, 23.407], [9.491, 6.489, 15.854], [0.174, 5.555, 18.783], [9.293, 5.784, 20.232], [5.569, 3.709, 20.527], [9.367, 1.864, 23.285], [8.326, 7.441, 19.499], [0.188, 0.415, 23.896], [1.32, 6.969, 16.953], [5.058, 1.988, 19.428], [6.81, 0.179, 22.442], [10.325, 5.006, 16.842], [1.008, 3.702, 16.088], [2.859, 7.413, 23.804], [1.67, 0.283, 22.375], [2.94, 8.964, 18.937], [1.276, 6.89, 22.597], [5.781, 8.834, 22.175], [0.224, 2.026, 21.706], [0.036, 5.174, 21.909], [0.818, 8.859, 22.711], [8.578, 0.042, 19.277], [8.782, 8.925, 12.058], [2.118, 0.7, 16.897], [8.804, 3.669, 17.028], [5.507, 2.931, 12.574], [7.824, 0.897, 16.126], [4.063, 9.735, 16.723], [6.839, 3.676, 17.346], [3.489, 8.542, 12.524], [5.04, 7.257, 16.836], [5.327, 1.136, 17.528], [5.329, 5.056, 13.678], [6.396, 1.421, 14.193], [1.841, 10.12, 13.667], [3.201, 1.293, 19.596], [6.205, 3.533, 15.624], [10.197, 1.583, 16.22], [3.261, 6.695, 16.364], [3.305, 2.987, 16.291], [3.552, 5.222, 15.35]]}, "structure_after_r2SCAN": {"cell_angstrom": [10.5, 10.5, 30.0], "elements": "O O O Si O O Si Si O O O O O O Si O O Si Si O O O Si O O Si Si Si Si O O O Si Si O O O O O O O O O Si O Si O O O O O O Si Si Si O Si O Si O Si O O Si O Si Si O O O O O O O Hf Hf O O O Hf O O O Hf O Hf Hf O O O O Hf O Hf O O Hf O Hf O Hf O O Hf O Hf O O O O O O Hf O O O O Hf Hf Hf O O O O O Hf O Hf O O O Hf Hf Hf O O Hf O Hf O O O O O O O O O O Sr Ta O O O Sr Sr Sr O O Sr Ta Sr O", "tags": "0101010001001100011110011111000000101000011100110011001110000000111100112121111221111222211111112111122221221222211122112221111212112112212211211111111111111111111", "positions_angstrom": [[1.491, 1.993, 9.107], [2.213, 4.233, 10.473], [9.067, 2.102, 5.601], [5.124, 8.462, 12.038], [9.126, 8.83, 7.759], [2.602, 6.042, 12.378], [10.117, 4.784, 8.483], [3.852, 3.66, 6.77], [1.049, 8.034, 7.826], [4.995, 8.569, 10.421], [8.272, 7.332, 5.758], [5.706, 0.946, 8.328], [7.281, 2.186, 10.015], [0.306, 10.133, 9.292], [5.2, 6.271, 7.385], [8.322, 10.027, 5.564], [3.523, 3.583, 8.33], [0.676, 0.971, 10.144], [2.052, 4.542, 12.041], [0.495, 4.426, 12.467], [6.161, 9.74, 12.42], [2.605, 4.09, 5.858], [10.39, 8.672, 8.761], [1.335, 0.648, 11.533], [9.237, 6.309, 12.054], [8.436, 2.212, 11.144], [7.607, 9.998, 11.686], [9.664, 4.802, 11.631], [1.323, 4.971, 6.232], [8.034, 4.657, 5.955], [4.728, 7.453, 6.379], [4.507, 6.543, 8.832], [7.152, 0.854, 9.079], [3.943, 8.838, 6.675], [2.534, 7.586, 10.273], [4.949, 4.838, 6.68], [9.991, 4.771, 10.063], [9.481, 3.463, 7.779], [6.614, 1.457, 5.882], [8.233, 0.871, 7.86], [0.058, 4.29, 5.493], [7.424, 10.097, 10.077], [2.954, 3.527, 12.912], [3.899, 7.896, 9.452], [1.112, 4.947, 7.86], [1.286, 8.006, 6.213], [9.794, 1.816, 10.434], [3.658, 2.138, 10.721], [4.82, 10.1, 6.248], [6.773, 6.34, 7.646], [8.547, 3.643, 11.933], [10.01, 7.744, 10.026], [9.26, 3.594, 6.162], [5.319, 1.043, 6.738], [2.745, 2.938, 9.61], [2.782, 8.373, 15.061], [4.0, 2.331, 12.327], [9.29, 6.03, 7.844], [9.034, 8.709, 6.134], [0.013, 8.662, 5.485], [8.076, 6.075, 6.762], [2.578, 8.879, 5.824], [1.52, 6.485, 5.736], [8.101, 0.973, 6.237], [5.757, 7.163, 12.601], [2.356, 7.56, 11.871], [9.815, 7.769, 11.618], [0.825, 8.023, 12.278], [3.565, 8.89, 8.254], [4.25, 2.17, 6.342], [3.854, 1.177, 13.476], [8.045, 1.005, 12.236], [6.654, 5.75, 23.506], [-0.043, 1.989, 18.359], [3.942, 5.987, 23.605], [1.406, 7.516, 18.797], [6.885, 5.733, 17.671], [4.782, 3.943, 17.827], [2.339, 4.372, 20.42], [4.058, 2.084, 23.645], [7.966, 0.636, 23.647], [0.495, 10.568, 20.289], [8.376, 4.217, 20.078], [9.364, 9.338, 19.913], [5.539, 0.611, 20.184], [6.723, 7.678, 22.819], [1.16, 3.943, 22.036], [5.02, 7.7, 24.038], [10.239, 3.868, 23.625], [5.553, 9.53, 18.184], [7.74, 8.995, 16.866], [1.455, 0.608, 18.445], [-0.013, 7.662, 20.391], [7.002, 0.449, 17.556], [8.02, 1.706, 21.313], [2.929, 6.262, 18.088], [9.316, 9.458, 23.44], [2.472, 7.084, 20.552], [3.796, 5.535, 19.828], [7.092, 2.473, 18.471], [8.923, 2.348, 19.598], [7.782, 8.436, 24.212], [8.069, 6.56, 21.674], [8.932, 5.487, 23.199], [5.449, 2.334, 22.212], [9.706, 8.552, 16.267], [2.472, 2.494, 22.563], [4.652, 5.774, 21.79], [10.222, 9.907, 15.07], [2.088, 5.4, 23.042], [2.736, 0.376, 23.804], [8.241, 9.391, 21.73], [6.144, 4.256, 22.057], [5.136, 7.408, 19.547], [3.12, 9.922, 21.46], [0.044, 9.154, 18.129], [10.015, 7.147, 23.685], [3.931, 9.314, 23.275], [6.42, 7.677, 17.882], [4.416, 9.299, 19.898], [4.389, 4.035, 24.12], [5.25, 0.395, 23.765], [7.777, 3.674, 23.104], [9.262, 6.747, 15.568], [-0.028, 5.839, 18.53], [9.057, 6.076, 19.93], [5.311, 4.001, 20.238], [9.143, 2.179, 22.982], [8.126, 7.764, 19.214], [-0.036, 0.73, 23.592], [1.094, 7.206, 16.68], [4.854, 2.284, 19.102], [6.586, 0.494, 22.139], [10.193, 5.321, 16.568], [0.88, 4.014, 15.834], [2.635, 7.728, 23.501], [1.445, 0.598, 22.072], [2.729, 9.235, 18.622], [1.051, 7.205, 22.293], [5.556, 9.148, 21.872], [-0.008, 2.348, 21.386], [-0.195, 5.479, 21.6], [0.593, 9.174, 22.408], [8.378, 0.344, 19.047], [8.766, 8.928, 12.061], [1.918, 0.923, 16.545], [8.67, 3.979, 16.806], [5.461, 2.98, 12.465], [7.758, 1.18, 15.967], [3.91, 9.993, 16.385], [6.711, 3.959, 17.109], [3.487, 8.585, 12.477], [4.85, 7.523, 16.564], [5.158, 1.403, 17.211], [5.294, 5.146, 13.514], [6.345, 1.524, 14.09], [1.727, 10.211, 13.618], [3.001, 1.568, 19.221], [6.134, 3.752, 15.382], [10.066, 1.907, 15.879], [3.091, 6.901, 16.125], [3.162, 3.179, 15.964], [3.444, 5.444, 15.113]]}, "run_times": ["melt and quench of 2 cells with the learned potential PET-MAD, 64 runs (163 atoms): 2,571 to 5,003 s each on 4 vCPUs (AMD EPYC, Intel Xeon).", "r²SCAN relaxation, 128 runs (163 atoms): 130 to 856 s each on 16 vCPUs (AMD EPYC, Intel Xeon).", "HSE06 single point, 4 runs (163 atoms): 419 to 709 s each on 16 vCPUs (AMD EPYC, Intel Xeon)."]}